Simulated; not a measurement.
{"material": "amorphous Ge₁₈Sn₁₃Sb₆Se₆₃", "nominal_atomic_percent": {"Ge": 18.0, "Sb": 6.0, "Se": 63.0, "Sn": 13.0}, "how_its_cells_were_made": "A learned potential (a NEP) cooled 6 melts of about 100 atoms (starting temperature 1200 K) at 0.7 K/ps, under 0.3 GPa, and another, PET-MAD, annealed them. VASP, in r²SCAN+rVV10 without spin, then relaxed each glass's atoms and volume at 0 K. The melts were cooled under a load, which was chosen to bring six trial glasses near their measured densities. So fast a quench leaves more disorder than a real glass has, and the composition may really crystallise or unmix.", "cell": "Number 4 of 6. One cell's values scatter about the glass's.", "atoms_in_the_cell": {"Ge": 18, "Sb": 6, "Se": 63, "Sn": 13}, "structure": {"method": "A learned potential's quench, last relaxed in r²SCAN+rVV10 by our DFT code.", "cubic_cell_side_angstrom": 14.465, "positions_angstrom": {"Ge": [[1.16, 6.03, 7.87], [5.53, 3.97, 12.69], [4.3, 0.7, 3.57], [6.04, 10.3, 7.25], [3.43, 5.59, 10.52], [1.21, 5.65, 1.54], [5.76, 0.17, 11.85], [12.74, 14.17, 10.28], [11.54, 2.89, 11.24], [1.19, 14.31, 5.28], [9.25, 4.13, 5.23], [5.84, 8.9, 1.35], [9.49, 0.83, 6.61], [0.94, 13.25, 8.88], [7.79, 1.03, 4.16], [10.82, 10.32, 1.39], [11.64, 4.99, 2.39], [1.11, 1.36, 2.02]], "Sb": [[7.81, 10.59, 3.53], [2.04, 2.7, 13.2], [4.63, 4.34, 3.24], [9.76, 10.0, 10.89], [0.59, 10.66, 4.84], [13.03, 5.55, 5.86]], "Se": [[10.28, 5.98, 4.12], [9.61, 0.46, 0.6], [13.79, 12.94, 4.88], [6.7, 10.85, 9.53], [11.6, 5.22, 10.94], [12.68, 9.38, 4.85], [13.1, 12.81, 8.37], [13.5, 6.43, 2.61], [3.35, 5.2, 7.94], [0.85, 3.48, 11.02], [14.46, 6.94, 13.52], [10.48, 4.93, 0.31], [8.17, 3.19, 3.28], [12.75, 1.91, 13.01], [5.35, 3.99, 10.38], [14.28, 4.12, 7.71], [2.22, 5.18, 3.79], [7.52, 13.06, 12.23], [10.15, 10.2, 8.35], [6.35, 9.8, 13.65], [7.99, 4.92, 7.0], [12.1, 2.69, 2.78], [12.3, 1.77, 9.29], [3.77, 13.68, 12.54], [9.68, 13.91, 8.51], [1.08, 10.18, 2.41], [11.36, 13.02, 11.82], [3.98, 9.17, 7.1], [5.28, 10.74, 2.74], [1.87, 0.46, 7.5], [7.04, 5.52, 13.66], [8.95, 11.73, 1.34], [7.84, 8.18, 2.46], [9.71, 14.15, 4.52], [6.09, 12.48, 6.33], [0.36, 3.33, 0.75], [7.5, 8.86, 6.05], [0.55, 14.21, 11.09], [10.27, 8.14, 0.56], [1.89, 10.58, 13.38], [7.2, 1.46, 6.43], [4.09, 7.4, 1.23], [4.67, 7.86, 10.56], [5.88, 0.77, 9.55], [11.13, 10.79, 3.74], [2.05, 11.24, 9.34], [4.41, 2.45, 5.11], [10.92, 2.75, 6.34], [3.09, 13.24, 4.3], [6.35, 14.26, 2.77], [8.87, 7.56, 11.25], [0.55, 7.33, 5.98], [3.5, 4.73, 13.74], [12.72, 10.87, 0.09], [6.27, 1.87, 13.5], [5.63, 6.29, 4.63], [11.58, 6.87, 7.6], [0.73, 1.94, 4.31], [9.22, 2.54, 11.54], [12.12, 8.85, 11.05], [0.07, 13.98, 1.09], [0.69, 7.43, 9.74], [3.43, 1.39, 1.48]], "Sn": [[3.98, 11.08, 11.72], [2.32, 12.3, 1.19], [3.43, 7.83, 3.87], [14.08, 5.71, 11.31], [5.51, 6.91, 7.37], [12.39, 8.49, 13.58], [6.51, 7.62, 12.25], [7.16, 13.22, 8.55], [11.11, 2.47, 0.45], [0.17, 11.29, 11.48], [12.71, 9.3, 7.87], [8.86, 7.38, 8.03], [9.48, 0.2, 12.52]]}}, "density": {"method": "The volume that VASP's r²SCAN+rVV10 gave after the learned potential's quench.", "known_error": "It was about 4% under the measured density in 32 chalcogenide glasses and films.", "g_per_cm3": 4.69}, "thermal_conductivity": {"method": "Calculated by the harmonic theory of Allen and Feldman, in r²SCAN+rVV10 without spin, by our plane-wave PAW DFT code. That relaxed the cell's atoms again at its volume, to 0.003 eV/Å, and found its force constants by perturbation theory, at 300 eV and Γ. They were interpolated to 4×4×4 wavevectors, with the long-ranged forces of the Born charges. A mode's diffusivity sums its couplings to the others by the heat flux, and we gave that sum's delta function a Gaussian's standard deviation of 0.37 meV, which is four spacings of the lower half of the modes. The modes have Bose–Einstein statistics, and the structure is frozen at every temperature. Anharmonicity, the long free paths of sound waves, any electrons' heat and a film's interfaces are left out.", "known_error": "It usually reads low, and it failed its check on changes. For about 35 chalcogenide glasses and films at room temperature, it gave a median of about 0.75 of the measured value, and 0.6 to 1.15 for eight in ten. Most bulk selenides read about 0.7, as did Ge₂Sb₂Te₅, the best-measured film, while one laboratory's films and two Te-rich glasses mostly read high. It followed the changes among bulk Ge–Ga–Se glasses, but among like tellurides it did worse than assuming none. Other temperatures are unchecked, and many such glasses soften or crystallise below 600 K.", "at_300_k_w_per_m_k": 0.146, "along_x_y_and_z_at_300_k_w_per_m_k": [0.151, 0.135, 0.153], "by_temperature_w_per_m_k": {"100 K": 0.132, "150 K": 0.14, "200 K": 0.143, "250 K": 0.145, "300 K": 0.146, "400 K": 0.147, "500 K": 0.148, "600 K": 0.148}}, "dielectric_response": {"method": "Perturbation theory in r²SCAN+rVV10 by our DFT code, on one shifted k-point, with the ions' part from the harmonic modes at Γ. One soft mode can dominate that part in a cell.", "known_error": "These weren't checked against measurements, and defect levels in a quenched cell's gap can inflate them. In 99 chalcogenide cells the electronic constant was a median 6% above that of a method in VASP, and the static one 9%. In this cell, the program warned that the k-points may be too few for this response.", "electronic_dielectric_constant": 7.85, "static_dielectric_constant": 13.7, "mean_born_charges_e": {"Ge": 2.51, "Sb": 2.67, "Se": -1.57, "Sn": 2.92}}, "run_times": ["r²SCAN+rVV10 relaxation, perturbation theory with a field and Allen–Feldman sums in our DFT code (100 atoms): 1,132 s on 16 vCPUs (AMD EPYC)."]}